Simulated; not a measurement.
{"series": "CH3C(CH2)(CH3)N* → CH3C(CH2)CH3* + N* on Mo₃Si(110)", "what_changes": "the layer that covers the face", "about": "These values are gathered from the members' own records, and the series may have further members that aren't given here. A pair of members is compared in the methods that have both. The methods disagree on it if two put it in opposite orders, each by more than any stated margin, and it's otherwise too close to tell if one is within that margin. Signs are counted likewise. A percentage is null where the mean size is within the margin. Agreement between methods doesn't show that they're right.", "quantities": [{"quantity": "the top above the reactants, in eV", "methods_and_checks": ["Plane-wave PAW DFT. rev-vdW-DF2 made the structures and vibrations, from starts that learned potentials proposed, and r²SCAN+rVV10, optB88-vdW and RPBE are single points on those structures. optB88-vdW is close kin to rev-vdW-DF2, so their agreement shows little. RPBE has no dispersion, so it binds large fragments too weakly, to the slab and to each other. A star marks what is adsorbed. Energies are electronic, with no zero-point energy unless they say so. PET-MAD ran with D3 dispersion. A covered cell keeps its whole layer, and no barrier to getting through that is counted. Against 15 barriers of small molecules on Ru, Rh, Ir and NiAl, derived from measurements (three are those of functionals that match molecular beams, one of them RPBE), the mean absolute error was 0.41 eV (46% of the mean size) in rev-vdW-DF2, 0.50 (55%) in r²SCAN+rVV10, 0.35 (39%) in optB88-vdW and 0.16 (18%) in RPBE. On average rev-vdW-DF2 put the 7 from the gas 0.56 eV (77%) too low, the 5 splittings on the surface 0.29 eV (31%) too low and the 3 recombinations 0.28 eV (22%) too high. In rev-vdW-DF2, 29 differences between them of over 0.2 eV (0.87 on average) were 58% off, and 86% had the right sign. So rev-vdW-DF2 missed our pass mark (0.2 eV and 25%, with differences under 50% off and 85% right in sign). RPBE met it. Trends between faces are barely tested. No measured case had a halogen, a precursor or a large ligand, or was on Mo or a silicide. That check is of clean faces. Among spectators only two values were checked, water's binding among O on Ru and CO's barrier to burning among O on Rh (with 0.44 of a layer, against the measured 0.5), and the mean absolute error was 0.18 eV (20% of the mean size) in rev-vdW-DF2, 0.33 (37%) in r²SCAN+rVV10, 0.18 (21%) in optB88-vdW and 0.27 (30%) in RPBE. These are too few for a pass."], "members": [{"member": "none", "rev-vdW-DF2": 1.09, "r²SCAN+rVV10": 1.17, "optB88-vdW": 1.02, "RPBE": 0.87}, {"member": "N*, 20 in the cell, or 14.8 a nm²", "note": "On the lowest proposed path DFT found no saddle, and its products relaxed straight back to the reactants. The path may rise further, so the barrier is a lower bound for it. Its own record lists doubts. ", "rev-vdW-DF2": 1.77, "r²SCAN+rVV10": 1.79, "optB88-vdW": 1.7, "RPBE": 1.5}, {"member": "Si*, 20 in the cell, or 14.8 a nm²", "note": "Its own record lists doubts. ", "rev-vdW-DF2": 0.91, "r²SCAN+rVV10": 0.78, "optB88-vdW": 0.92, "RPBE": 0.57}], "agreement": {"margin": 0.05, "all methods but RPBE": {"on_each_member's_sign": {"agree": 3, "disagree": 0}, "on_each_pair's_order": {"agree": 3, "disagree": 0}}, "all methods": {"on_each_member's_sign": {"agree": 3, "disagree": 0}, "on_each_pair's_order": {"agree": 3, "disagree": 0}}, "r²SCAN+rVV10 against rev-vdW-DF2": {"on_each_member's_sign": {"agree": 3, "disagree": 0}, "on_each_pair's_order": {"agree": 3, "disagree": 0}, "mean_difference": -0.01, "mean_absolute_difference_as_percent_of_the_mean_size": 6.1, "mean_absolute_difference_in_changes_between_members_as_percent_of_their_mean_size": 24.4}, "optB88-vdW against rev-vdW-DF2": {"on_each_member's_sign": {"agree": 3, "disagree": 0}, "on_each_pair's_order": {"agree": 3, "disagree": 0}, "mean_difference": -0.0433, "mean_absolute_difference_as_percent_of_the_mean_size": 4.0, "mean_absolute_difference_in_changes_between_members_as_percent_of_their_mean_size": 9.3}, "RPBE against rev-vdW-DF2": {"on_each_member's_sign": {"agree": 3, "disagree": 0}, "on_each_pair's_order": {"agree": 3, "disagree": 0}, "mean_difference": -0.277, "mean_absolute_difference_as_percent_of_the_mean_size": 22.0, "mean_absolute_difference_in_changes_between_members_as_percent_of_their_mean_size": 14.0}}}]}